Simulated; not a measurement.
{"formula": "C16H18Br2N2Zn", "space_group": "P2_1/m", "property": "spin–orbit splittings at the band edges", "method": {"name": "r²SCAN with spin–orbit coupling", "program": "dft", "known_error": "In our tests on 11 semiconductors with no atom heavier than tellurium, r²SCAN's split-off energies were typically 5% under the measured ones (in Carrier and Wei, arXiv:cond-mat/0403409), while its gaps are usually too narrow, and its spin splittings have had only one test against measurement (Sakano et al., arXiv:1205.3005)."}, "notes": ["The bands, and so the gap, were made self-consistent with spin–orbit coupling, with no atom moved.", "The crystal has an inversion, which with time reversal keeps every level twofold, so no band's spins are split.", "Coordinates of k are in the reciprocal axes of the conventional cell."], "caution": "The crystal's structure or ground state is in some doubt; see the notes after the results.", "values": {"r²SCAN_gap_without_the_coupling_eV": 1.95, "r²SCAN_gap_with_the_coupling_eV": 1.92, "valence_top_at": "zone-boundary point k = (0, 0, 0.5)", "conduction_bottom_at": "Γ", "valence_spin_splitting_meV": 0, "valence_spin_splitting_coefficient_α_eV_Å": 0, "conduction_spin_splitting_meV": 0, "conduction_spin_splitting_coefficient_α_eV_Å": 0}, "structure": {"cell": {"a": 9.177, "b": 7.455, "c": 12.313, "beta": 97.32}, "sites": [["N", "2e", 0.0206, 0.25, 0.0797], ["N", "2e", 0.2099, 0.25, 0.9326], ["H", "2e", 0.011, 0.25, 0.4439], ["H", "2e", 0.0842, 0.25, 0.6232], ["H", "2e", 0.1368, 0.25, 0.2812], ["H", "2e", 0.3521, 0.25, 0.6962], ["H", "2e", 0.4233, 0.25, 0.8973], ["H", "2e", 0.506, 0.25, 0.5153], ["H", "2e", 0.5946, 0.25, 0.2405], ["H", "2e", 0.7183, 0.25, 0.078], ["H", "2e", 0.8477, 0.25, 0.9501], ["H", "2e", 0.8983, 0.25, 0.7564], ["H", "4f", 0.1133, 0.5748, 0.4516], ["H", "4f", 0.2683, 0.0397, 0.5179], ["H", "4f", 0.2812, 0.5804, 0.3956], ["H", "4f", 0.4903, 0.6316, 0.6089], ["Zn", "2e", 0.2476, 0.25, 0.0983], ["C", "2e", 0.0176, 0.25, 0.2725], ["C", "2e", 0.0154, 0.25, 0.7835], ["C", "2e", 0.065, 0.25, 0.895], ["C", "2e", 0.1192, 0.25, 0.7105], ["C", "2e", 0.2675, 0.25, 0.75], ["C", "2e", 0.3087, 0.25, 0.8627], ["C", "2e", 0.5513, 0.25, 0.4374], ["C", "2e", 0.7189, 0.25, 0.4605], ["C", "2e", 0.7134, 0.25, 0.2511], ["C", "2e", 0.7841, 0.25, 0.1578], ["C", "2e", 0.7921, 0.25, 0.3562], ["C", "2e", 0.9377, 0.25, 0.1678], ["C", "2e", 0.9455, 0.25, 0.3643], ["C", "2e", 0.9651, 0.25, 0.978], ["C", "4f", 0.2325, 0.5817, 0.4722], ["Br", "4f", 0.3547, 0.5148, 0.17]], "relaxed_in": "r²SCAN+rVV10", "starting_structure": "a measured one from the Crystallography Open Database"}, "ground_state": {"method": "r²SCAN+rVV10", "program": "dft", "energy_above_hull_meV_per_atom": 152, "magnetic_order": "none"}, "notes_on_the_results": {"notes": ["Without the coupling, neither edge is a threefold level that lies clear of the other bands, so no split-off energy is given.", "The remaining notes are on the crystal's structure and ground state.", "In our tests on crystals of molecules, so narrow a gap in r²SCAN+rVV10 was typically 25 to 40% narrower than HSE06's, which may itself be too narrow."]}, "run_times": {"this_property": ["r²SCAN single point, 2 runs (78 atoms): 19 s (12 k-points) and 64 s (48 k-points) on 16 vCPUs (Intel Xeon).", "r²SCAN single point with band energies, 2 runs (78 atoms, 12 k-points): 40 s (bands at 59 k-points) and 52 s (bands at 20 k-points) on 16 vCPUs (Intel Xeon).", "r²SCAN+SOC single point with band energies (78 atoms, 12 k-points, with a search for the band edges over many further k-points): 55 s on 16 vCPUs (Intel Xeon).", "Together these used 61 vCPU-minutes."]}}